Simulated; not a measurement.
{"series": "Films of Al2Ca (C15) with diffuse faces", "what_changes": "the face and the current's direction", "about": "These values are gathered from the members' own records, and the series may have further members that aren't given here. A pair of members is compared in the methods that have both. The methods disagree on it if two put it in opposite orders, each by more than any stated margin, and it's otherwise too close to tell if one is within that margin. Signs are counted likewise. A percentage is null where the mean size is within the margin. Agreement between methods doesn't show that they're right.", "quantities": [{"quantity": "the resistivity at 10 nm and 295 K, in µΩ cm", "methods_and_checks": ["Plane-wave PAW DFT, on perfect crystals, each at its functional's own 0 K lattice. Each film or square line is a flawless single crystal at 295 K, with the bulk's bands, and with walls that are assumed to scatter every electron diffusely. Grain boundaries, liners, surface states and confinement are left out, so the narrowest widths only show that model's limit. It's solved in the relaxation-time approximation, in which each state takes the transport time of the nearest patch of the Fermi surface in the bulk's full Boltzmann solution for scattering by phonons. A mean is over 192 evenly spread orientations, as for long grains in series. This model passed its lab check on elemental metals' films. With diffuse faces the main method differed from 16 measured rises in resistivity of thin single-crystal films, of 6 elemental metals and nearly all from one laboratory, by 39% on average (12 too low), where our limit for passing is 50%, and gave about half of the one magnet's. It differed from 12 less certain values by a factor of 1.5 on average. An earlier study of this model missed a stricter limit on more films. Lines are unchecked. No compound has a firm check. The indices count a conventional cell whose a, b and c are 7.98, 7.98 and 7.98 Å."], "members": [{"member": "(001), with the current along [110]", "r²SCAN": 15.6, "PBEsol": 15.6, "RPBE": 16.3}, {"member": "(001), with the current at right angles to [110]", "r²SCAN": 15.6, "PBEsol": 15.6, "RPBE": 16.3}, {"member": "(110), with the current along [1-10]", "r²SCAN": 14.1, "PBEsol": 14.4, "RPBE": 15.0}, {"member": "(110), with the current at right angles to [1-10]", "r²SCAN": 17.5, "PBEsol": 17.6, "RPBE": 18.3}, {"member": "(111), with the current along [10-1]", "r²SCAN": 13.7, "PBEsol": 13.9, "RPBE": 14.5}, {"member": "(111), with the current at right angles to [10-1]", "r²SCAN": 13.7, "PBEsol": 13.9, "RPBE": 14.5}], "agreement": {"margin": 0.2, "all methods": {"on_each_member's_sign": {"agree": 6, "disagree": 0}, "on_each_pair's_order": {"agree": 13, "disagree": 0, "too_close_to_tell": 2}}, "PBEsol against r²SCAN": {"on_each_member's_sign": {"agree": 6, "disagree": 0}, "on_each_pair's_order": {"agree": 13, "disagree": 0, "too_close_to_tell": 2}, "mean_difference": 0.133, "mean_absolute_difference_as_percent_of_the_mean_size": 0.9, "mean_absolute_difference_in_changes_between_members_as_percent_of_their_mean_size": 8.4}, "RPBE against r²SCAN": {"on_each_member's_sign": {"agree": 6, "disagree": 0}, "on_each_pair's_order": {"agree": 13, "disagree": 0, "too_close_to_tell": 2}, "mean_difference": 0.783, "mean_absolute_difference_as_percent_of_the_mean_size": 5.2, "mean_absolute_difference_in_changes_between_members_as_percent_of_their_mean_size": 5.0}}}]}